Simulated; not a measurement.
{"film": "amorphous In–Ga–Zn oxide (In:Ga:Zn = 3:1:1)", "defect": "one added H", "method": "Plane-wave PAW DFT in VASP 6.6.1, with the potentials In_d, Ga_d_GW, Zn, O and H, at 450 eV, in a periodic amorphous cell of about 72 metal atoms, made self-consistent at the one k-point (¼, ¼, ¼). Each run begins with a rough one in PBEsol, which in a charged cell gives a BRMIX warning, as it starts from neutral atoms. Every run is a single point at a structure that r²SCAN relaxed in our DFT code, in a cell that a learned potential had quenched. A defect's structure is a minimum from a search about one site. It needn't be the lowest there, nor its charge the stable one. The cell has one defect for about 100 O, and a uniform background cancels any charge. Its O are matched to the perfect film's by the least movement, which also names any vacant site, and a distance from the defect is from the nearest of that site and its H. r²SCAN and LAK are meta-GGAs, and HSE06 is a screened hybrid. A quadrupole coupling, as NMR sees it, is C_Q = eQV_zz/h, where V_zz is the largest principal value in size of the electric field gradient at the nucleus, with the atoms at rest and no spin. η is that tensor's asymmetry, from 0 to 1, and near 1 the sign of C_Q means little. Q is 2.85783 for ²H, −25.58 for ¹⁷O, 772 for ¹¹⁵In, 107 for ⁷¹Ga and 122 for ⁶⁷Zn, in mb (Pyykkö, Mol. Phys. 116, 1328, 2018), the last good to 8%. The cores are frozen, so their polarisation is left out. The atoms described are any H, any hydroxyl's O, the nearest metal to any H on metal and, where electrons are trapped, the nearby metal or pair of metals whose spheres gain most s electrons in r²SCAN. Beside an H, those must also match the metals that hold the electrons in our DFT code. If that leaves no O or no metal, the most changed one is added, which is that within 4 Å whose 1s level the defect moves most, up or down. In, Ga and Zn count as bonded to O within 2.65, 2.35 and 2.5 Å, and to H within 2.45, 2.2 and 2.25, and H to O within 1.3.", "film's_making": "The film is modelled by 8 cubic, periodic and stoichiometric cells of 168 atoms, with no surface and no hydrogen of their own. A learned potential cooled each from a melt, at 10 K/ps from 1,900 to 700 K, at no pressure. r²SCAN relaxed the cells to zero pressure, though a cube keeps a shear stress of about 1 GPa, and aged them: it put a vacancy (neutral, and +2) or a proton at each O, or a hydride beside each metal atom, relaxed, undid that and relaxed again, and kept any form that was over 0.04 eV lower with no O–O or metal–metal bond. A wider search can still find lower ones. A sputtered or ALD film isn't made so, and its structure may differ.", "known_errors": "Against PySCF's r²SCAN with all electrons in 11 small molecules, the gradients at In, Ga and Zn were on average 10 to 12% too small with the usual potentials, and 2 to 4% with semicore ones, which free the next s and p shells. With either they were about 4% too small at O, and 3% too large at H. In four cells of amorphous InGaZnO₄, semicore potentials raised In's by 10%, Ga's by 9% and Zn's by 4%. No value here is corrected for that. In five defects' cells with the usual potentials, a cutoff of 600 eV or four k-points moved an element's in r²SCAN by under 1% on average. No larger cell was tried, and no second code has repeated a film.", "lab_check": "Against seven measured couplings of Zn, Ga and O in crystalline oxides and hydroxides, r²SCAN's median miss was 20%, which misses our bar of 15%, LAK's 20% and HSE06's 18%. r²SCAN's were 20 to 26% too small at three Ga, 43% at the one Zn, and up to 17% too large at three O. With semicore potentials, which we tried afterwards, its median miss was 18%. We found none at In or H, or in a film.", "series": "Quadrupole couplings: added H atoms in amorphous In–Ga–Zn oxide (In:Ga:Zn = 3:1:1)", "cell": {"name": "cell 5, site 107", "atoms_with_no_defect": "In42 Ga14 Zn14 O98", "side_Å": 13.07, "film's_density_g/cm³": 6.27}, "charge": "+1", "hydrogen_is": "a hydroxyl", "atoms_within_4_Å_of_the_defect_or_described_below,_by_their_numbers_in_this_cell,_xyz_in_Å": "H 168: 0.00 0.00 0.00; O 104: -0.38 0.90 0.15; O 96: 0.59 -1.49 -0.90; Zn 68: 0.96 1.78 -1.08; O 90: 0.08 -0.87 2.25; In 13: -1.09 0.87 2.22; In 17: -0.15 -2.49 0.85; In 31: -2.55 0.37 -0.60; O 92: -2.08 -1.73 0.30; O 107: -1.50 0.28 -2.43; In 5: 0.38 -0.81 -2.91; Ga 48: 1.96 -0.94 2.24; O 108: 2.76 0.58 1.43; O 88: 1.69 0.86 -2.57; Ga 49: 2.32 -2.21 -1.04; O 165: 2.04 -2.50 1.19; O 83: -3.23 0.31 1.43; O 127: -0.25 3.26 -1.68; O 136: 2.26 3.09 -0.46; O 93: -2.84 2.43 -1.01; O 98: 0.44 1.86 3.39; In 12: 2.19 2.55 2.01; O 100: -1.47 3.23 1.79", "about_this_form": ["This form is a minimum in r²SCAN, but not in HSE06. Relaxing it in HSE06 in our DFT code led to another structure, with a move of 0.5 Å. All values here, HSE06's included, are at r²SCAN's structure.", "A wider search in r²SCAN has since found a lower form at this site and charge.", "The film doesn't go back once this defect is undone, so its changes include a lasting rearrangement."], "nuclei": [{"nucleus": "²H of atom 168", "is": "a hydroxyl's H", "neighbours_(and_how_many_O_each_metal_has)": "nearest O at 0.990 and 1.84 Å; its O has Zn at 2.02 Å (4 O), In at 2.19 Å (6 O), In at 2.35 Å (6 O)", "C_Q_MHz": {"r²SCAN": 0.223, "LAK": 0.221, "HSE06": 0.224}, "η": {"r²SCAN": 0.08, "LAK": 0.08, "HSE06": 0.08}}, {"nucleus": "¹⁷O of atom 104", "is": "a hydroxyl's O", "neighbours_(and_how_many_O_each_metal_has)": "Zn at 2.02 Å (4 O), In at 2.19 Å (6 O), In at 2.35 Å (6 O); H at 0.990 Å", "from_the_defect_Å": 0.99, "in_the_perfect_film": "Zn at 1.97 Å (4 O), In at 2.10 Å (5 O), In at 2.20 Å (6 O)", "moved_from_there_Å": 0.35, "in_the_perfect_film_in_r²SCAN": {"C_Q_MHz": -4.14, "η": 0.81}, "C_Q_MHz": {"r²SCAN": 4.7, "LAK": -4.92, "HSE06": 4.72}, "η": {"r²SCAN": 0.95, "LAK": 0.93, "HSE06": 0.95}}, {"nucleus": "¹¹⁵In of atom 13", "is": "the most changed metal within 4 Å", "neighbours": "O at 2.10, 2.14, 2.17, 2.19, 2.35 and 2.43 Å; nearest metal Ga at 2.87 Å", "from_the_defect_Å": 2.62, "in_the_perfect_film": "O at 2.08, 2.10, 2.12, 2.18 and 2.30 Å; nearest metal Ga at 2.81 Å", "moved_from_there_Å": 0.29, "in_the_perfect_film_in_r²SCAN": {"C_Q_MHz": -154, "η": 0.51}, "C_Q_MHz": {"r²SCAN": -237, "LAK": -233, "HSE06": -250}, "η": {"r²SCAN": 0.7, "LAK": 0.69, "HSE06": 0.69}}], "other_atoms_within_4_Å": {"columns": "the atom (and its neighbours), its distance from the defect in Å, C_Q in MHz in the perfect film in r²SCAN, the same here in r²SCAN, LAK and HSE06, and η here in r²SCAN", "rows": ["O 96 (In2Ga) 1.84 4.88 3.66 3.35 3.94 0.21", "Zn 68 (4 O) 2.29 -17.3 17.3 17.7 17.6 0.72", "O 90 (In2Ga) 2.42 5.55 4.73 4.42 4.93 0.93", "In 17 (6 O, was 5 O) 2.64 205 -122 -123 -126 0.85", "In 31 (6 O) 2.65 -110 -178 -176 -187 0.48", "O 92 (In2GaZn) 2.72 -2.08 2.12 2.07 2.15 0.79", "O 107 (In3Zn) 2.87 0.84 1.30 1.24 1.32 0.39", "In 5 (5 O) 3.04 -197 -217 -214 -231 0.54", "Ga 48 (4 O) 3.12 26.3 -13.9 -14.0 -14.5 0.81", "O 108 (In2Ga2, was In2Ga) 3.16 -4.07 4.24 4.00 4.36 0.63", "O 88 (In3Zn) 3.19 2.79 2.40 2.35 2.42 0.47", "Ga 49 (5 O, was 4 O) 3.36 23.1 19.6 19.9 20.1 0.14", "O 165 (In2Ga2, was In2Ga) 3.44 5.23 -3.84 -3.67 -3.96 0.77", "O 83 (In3Ga) 3.55 1.74 1.90 1.87 -1.95 0.94", "O 127 (In2Zn2) 3.68 2.21 2.30 2.11 2.46 0.78", "O 136 (In2GaZn) 3.85 4.40 3.94 3.73 4.10 0.20", "O 93 (In2GaZn, was In2Ga) 3.87 -3.56 -2.89 -2.71 -3.05 0.57", "O 98 (In3Ga) 3.90 2.30 2.62 2.44 2.80 0.57", "In 12 (6 O) 3.92 -342 -311 -310 -330 0.41", "O 100 (In4, was In3) 3.97 3.10 2.60 2.47 2.69 0.44"]}, "run_times": ["r²SCAN ground state, with core levels and field gradients, in VASP, 2 runs (168 to 169 atoms): 641 to 1,169 s each on 16 vCPUs (AMD EPYC).", "LAK ground state, with core levels and field gradients, in VASP (169 atoms): 948 s on 16 vCPUs (AMD EPYC).", "HSE06 ground state, with core levels and field gradients, in VASP (169 atoms): 3,352 s on 16 vCPUs (AMD EPYC)."]}